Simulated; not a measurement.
{"material": "amorphous SiO₂/largely crystalline HfO₂ with an oxide layer of 50% Sm and 50% V", "family": "dipole layers between amorphous silica and largely crystalline hafnia", "design": {"dopant": "Sm", "codopant": "V", "share": 50}, "added_cations_1e14_per_cm2": {"Sm": 3.63, "V": 3.63}, "method": "Learned potentials made this structure. NEP89 quenched the two films, and PET-MAD relaxed them, and then, with every mass set to 25 u, melted the middle of the stack at 5000 K, held it at 3200 K for 4.5 ps, cooled it to 1400 K in 9 ps and then to 100 K, and relaxed it. r²SCAN in our DFT code at 500 eV (PAW, Γ point, dipole correction) then relaxed it for up to 12 steps, towards 0.12 eV/Å. Atoms tagged 0 stayed where the potentials put them, and those tagged 2 moved as one body. The undoped stacks' and crystalline oxides' values were calculated beforehand in our DFT code, with the same PAW files. A threshold shift is the vacuum step of a blank, which is the same stack with a layer of HfO₂, less this stack's. The learned potential is poor for open 4f shells, so it melted Y in place of Sm, and only the DFT relaxation tells the two apart. There Sm is trivalent, with its 4f electrons held in the core, so their levels are left out of the gap.", "check_against_measurements": "This method missed its check: for six elements, differences between mean shifts were 0.32 V off, where 0.25 was allowed and predicting no change gives 0.44. That supports a large change's direction, and not its size. The other quantities are unchecked. No measured shift was compared for Sm. No measured shift was compared for V.", "limits": "There is no silicon channel, gate metal or fixed charge, and the layer was put at the interface by hand. The potentials have no explicit long-range electrostatics. PET-MAD's energies favour large dipoles more than r²SCAN's do, so it probably exaggerates differences between layers. The slab's free faces can set its gap. The melt's height is fixed by an assumed volume for each oxide, which the added thickness mostly repeats.", "note": "This is one small glass. Its step scatters from glass to glass by 0.6 to 1.2 V, depending on the layer, so only the mean of many is a prediction. A state's shares are as our DFT code divides it among the atoms, and another division would give other shares.", "caution": "Some of these results are doubtful; see the notes after them.", "zero_of_the_shifts": "The blank only adds HfO₂ to HfO₂, which should shift nothing, yet its vacuum step lies 0.26 ± 0.05 V from that of the stack with no layer, for an unknown cause. So the zero of these shifts is unsure by about that much, and those from the blank were mostly more negative than the measured ones. This layer's mean shift is negative from the blank and positive from the stack with no layer, so the calculation doesn't show which way it moves a threshold.", "threshold_shift_of_all_cells_V": {"mean": -0.241, "standard_error": 0.066, "cells": 127, "mean_from_the_stack_with_no_layer": 0.026}, "r2SCAN": {"vacuum_step_hafnia_less_silica_eV": -1.833, "slab_gap_eV": 1.556, "highest_filled_state_shares": {"Si": 0.03, "O": 0.95, "Hf": 0.0, "V": 0.01, "Sm": 0.0}, "lowest_empty_state_shares": {"Si": 0.0, "O": 0.28, "Hf": 0.02, "V": 0.69, "Sm": 0.01}, "threshold_shift_V": -0.079, "largest_force_left_eV_per_angstrom": 0.067, "dopants": {"Sm": {"effective_coordination_number": 5.75, "oxygen_bond_angstrom": 2.347, "share_of_its_oxygens_on_Si": 0.46, "share_of_its_oxygens_on_Hf": 0.54}, "V": {"effective_coordination_number": 3.94, "oxygen_bond_angstrom": 1.735, "share_of_its_oxygens_on_Si": 0.12, "share_of_its_oxygens_on_Hf": 0.65}}, "Si_O_Si_bridges": 41, "oxygens_on_one_Si": 14, "O_O_bonds": 0}, "structure_from_the_learned_potentials": {"cell_angstrom": [10.5, 10.5, 30.0], "elements": "Si Si O O O O Si Si O Si Si Si O O Si O O O O O Si Si Si O Si Si O O Si Si O Si O O O O O Si Si O O O O O O O O O O O Si O Si O O O Si O O O Si O O O O O O O O Si Si O O O O O O O O Hf Hf O Hf Hf O O Hf O O Hf Hf O O O Hf O O O O O O O Hf O O Hf Hf Hf Hf O O Hf Hf O O O Hf Hf O O O O O O Hf O O Hf Hf O O O O Hf O O Hf O O O Hf O Hf O O O O O O V Sm O O O O V O Sm O O O O V V O O Sm Sm", "tags": "010100010111011111010101011000001110111100011011101101011010000110011010122222112222222112211212121211111112222112212221112122121212211111221111111111111111111111111111", "positions_angstrom": [[0.085, 1.847, 6.421], [0.955, 8.019, 9.35], [5.733, 1.923, 9.083], [0.498, 5.571, 11.721], [9.48, 2.924, 5.79], [9.494, 8.159, 6.361], [8.336, 3.964, 6.416], [9.899, 8.825, 11.7], [6.788, 7.422, 6.131], [3.394, 3.087, 11.608], [6.849, 2.06, 10.231], [2.961, 0.982, 13.465], [6.843, 3.628, 5.842], [6.74, 3.556, 10.845], [5.046, 9.009, 13.711], [6.604, 8.744, 18.448], [4.61, 8.088, 12.469], [8.845, 10.13, 11.928], [8.656, 5.58, 6.312], [8.899, 7.864, 10.884], [0.212, 9.227, 6.712], [9.856, 4.478, 11.273], [4.4, 2.756, 8.688], [9.766, 3.659, 12.695], [8.275, 7.118, 6.793], [8.958, 6.768, 9.726], [0.043, 5.901, 14.361], [4.267, 8.167, 5.349], [3.259, 9.254, 6.1], [3.869, 7.798, 8.468], [1.657, 8.867, 5.988], [5.261, 3.991, 6.103], [2.677, 3.356, 17.082], [8.659, 5.384, 10.526], [10.32, 8.419, 13.154], [4.216, 2.88, 5.478], [3.963, 10.214, 13.976], [8.485, 9.935, 16.4], [5.487, 7.684, 11.158], [3.63, 3.248, 10.003], [1.594, 2.156, 5.872], [10.28, 0.24, 6.225], [2.362, 7.375, 8.896], [4.703, 7.948, 9.804], [2.016, 3.526, 12.201], [8.092, 7.309, 8.413], [8.3, 1.704, 9.615], [3.592, 1.483, 12.035], [4.645, 3.956, 12.309], [3.715, 9.208, 7.67], [6.069, 4.628, 11.864], [6.649, 8.804, 11.112], [5.203, 6.975, 6.028], [5.898, 6.12, 11.236], [8.313, 3.641, 7.997], [6.428, 9.926, 13.392], [7.215, 10.075, 11.922], [0.012, 2.103, 8.022], [0.765, 8.81, 10.773], [4.516, 6.73, 7.468], [3.172, 1.799, 6.149], [5.078, 5.465, 5.403], [3.427, 1.845, 7.76], [10.48, 6.735, 9.17], [10.168, 3.466, 10.052], [3.462, 0.288, 5.592], [4.916, 3.97, 7.715], [6.895, 10.431, 16.139], [6.61, 0.974, 11.403], [9.313, 2.744, 8.89], [7.201, 3.85, 14.475], [0.502, 9.185, 8.33], [9.592, 10.382, 15.354], [4.316, 4.274, 22.838], [1.839, 2.518, 24.596], [4.648, 6.024, 24.65], [9.898, 2.516, 24.65], [1.84, 6.021, 24.596], [5.439, 3.686, 19.204], [6.73, 3.911, 17.268], [3.206, 9.52, 23.123], [7.088, 9.522, 24.594], [5.793, 7.77, 24.224], [0.542, 4.266, 24.225], [4.316, 0.772, 22.839], [1.788, 7.771, 22.637], [0.541, 7.767, 24.224], [1.782, 7.892, 16.105], [1.699, 8.9, 19.706], [0.544, 0.767, 24.225], [8.456, 9.519, 23.122], [7.872, 4.724, 18.864], [2.454, 6.53, 18.518], [9.568, 0.768, 22.838], [6.625, 4.669, 20.517], [7.038, 7.767, 22.637], [5.352, 8.151, 15.011], [1.839, 9.519, 24.596], [10.47, 0.091, 20.313], [7.09, 6.022, 24.597], [9.23, 7.646, 19.244], [4.654, 0.518, 18.984], [5.292, 0.47, 20.964], [5.824, 6.438, 20.231], [2.472, 3.942, 19.592], [6.315, 7.731, 16.726], [9.587, 4.538, 19.835], [3.205, 6.023, 23.123], [5.791, 0.77, 24.225], [4.648, 9.52, 24.649], [7.086, 2.519, 24.594], [3.111, 3.967, 15.086], [8.962, 1.29, 19.568], [9.899, 6.017, 24.647], [1.788, 4.27, 22.64], [2.025, 1.449, 18.588], [8.455, 2.517, 23.124], [8.456, 6.018, 23.122], [4.646, 2.523, 24.651], [8.578, 9.262, 21.081], [3.602, 1.938, 20.789], [8.312, 8.286, 16.221], [9.566, 4.266, 22.839], [8.429, 2.965, 20.849], [3.206, 2.522, 23.122], [7.038, 0.769, 22.638], [2.59, 5.465, 13.788], [5.791, 4.271, 24.226], [6.49, 0.604, 18.047], [7.036, 4.271, 22.64], [0.505, 5.962, 20.516], [1.788, 0.772, 22.638], [9.567, 7.769, 22.835], [7.36, 7.881, 20.215], [7.615, 2.294, 14.141], [3.222, 6.172, 20.958], [3.85, 2.466, 18.683], [10.457, 2.682, 19.429], [4.317, 7.772, 22.836], [9.898, 9.517, 24.649], [1.935, 0.408, 20.293], [7.027, 0.844, 20.004], [10.416, 8.378, 20.516], [1.406, 0.779, 13.628], [5.687, 3.683, 15.191], [7.763, 2.24, 17.996], [8.304, 5.909, 21.022], [8.683, 10.414, 17.956], [8.062, 4.294, 15.763], [1.008, 4.961, 13.344], [5.737, 1.381, 14.825], [3.461, 9.785, 21.086], [3.608, 2.074, 14.54], [6.23, 5.887, 17.14], [1.216, 3.558, 14.685], [2.991, 7.091, 16.913], [7.017, 4.8, 13.178], [10.307, 7.937, 15.099], [3.574, 5.742, 16.149], [4.27, 8.1, 17.506], [5.334, 2.071, 17.107], [5.775, 9.091, 20.818], [2.079, 5.521, 19.888], [0.965, 3.041, 17.821], [0.296, 4.641, 18.102], [0.072, 2.334, 16.684], [4.056, 8.023, 19.86], [10.18, 1.956, 14.243]]}, "structure_after_r2SCAN": {"cell_angstrom": [10.5, 10.5, 30.0], "elements": "Si Si O O O O Si Si O Si Si Si O O Si O O O O O Si Si Si O Si Si O O Si Si O Si O O O O O Si Si O O O O O O O O O O O Si O Si O O O Si O O O Si O O O O O O O O Si Si O O O O O O O O Hf Hf O Hf Hf O O Hf O O Hf Hf O O O Hf O O O O O O O Hf O O Hf Hf Hf Hf O O Hf Hf O O O Hf Hf O O O O O O Hf O O Hf Hf O O O O Hf O O Hf O O O Hf O Hf O O O O O O V Sm O O O O V O Sm O O O O V V O O Sm Sm", "tags": "010100010111011111010101011000001110111100011011101101011010000110011010122222112222222112211212121211111112222112212221112122121212211111221111111111111111111111111111", "positions_angstrom": [[0.085, 1.847, 6.421], [0.964, 8.024, 9.344], [5.733, 1.923, 9.083], [0.557, 5.602, 11.667], [9.48, 2.924, 5.79], [9.494, 8.159, 6.361], [8.336, 3.964, 6.416], [9.91, 8.867, 11.673], [6.788, 7.422, 6.131], [3.436, 3.139, 11.62], [6.849, 2.091, 10.23], [3.0, 1.042, 13.49], [6.843, 3.628, 5.842], [6.768, 3.589, 10.846], [5.117, 9.062, 13.707], [6.462, 8.945, 18.582], [4.686, 8.107, 12.49], [8.862, 10.18, 11.851], [8.656, 5.58, 6.312], [8.911, 7.873, 10.894], [0.212, 9.227, 6.712], [9.891, 4.52, 11.239], [4.4, 2.756, 8.688], [9.806, 3.738, 12.668], [8.275, 7.118, 6.793], [8.964, 6.789, 9.719], [0.042, 5.948, 14.287], [4.267, 8.167, 5.349], [3.259, 9.254, 6.1], [3.869, 7.798, 8.468], [1.657, 8.867, 5.988], [5.261, 3.991, 6.103], [2.659, 3.551, 17.129], [8.674, 5.409, 10.529], [10.298, 8.528, 13.156], [4.216, 2.88, 5.478], [4.041, 10.282, 13.96], [8.464, 10.085, 16.553], [5.509, 7.726, 11.136], [3.646, 3.269, 10.01], [1.594, 2.156, 5.872], [10.28, 0.24, 6.225], [2.362, 7.375, 8.896], [4.676, 7.982, 9.816], [2.065, 3.577, 12.237], [8.092, 7.309, 8.413], [8.301, 1.715, 9.627], [3.649, 1.551, 12.073], [4.687, 4.016, 12.301], [3.715, 9.208, 7.67], [6.105, 4.691, 11.841], [6.658, 8.862, 11.055], [5.203, 6.975, 6.028], [5.938, 6.165, 11.174], [8.313, 3.641, 7.997], [6.519, 9.938, 13.382], [7.239, 10.113, 11.882], [0.012, 2.103, 8.022], [0.782, 8.812, 10.77], [4.516, 6.73, 7.468], [3.172, 1.799, 6.149], [5.078, 5.465, 5.403], [3.427, 1.845, 7.76], [10.483, 6.745, 9.168], [10.177, 3.486, 10.036], [3.462, 0.288, 5.592], [4.916, 3.97, 7.715], [6.868, 10.567, 16.268], [6.616, 1.03, 11.432], [9.313, 2.744, 8.89], [7.182, 4.04, 14.512], [0.502, 9.185, 8.33], [9.55, 10.51, 15.48], [4.27, 4.574, 22.926], [1.794, 2.818, 24.684], [4.603, 6.323, 24.737], [9.852, 2.816, 24.738], [1.794, 6.321, 24.684], [5.409, 3.94, 19.299], [6.717, 4.133, 17.324], [3.16, 9.82, 23.21], [7.043, 9.822, 24.682], [5.748, 8.069, 24.312], [0.496, 4.566, 24.313], [4.27, 1.071, 22.927], [1.742, 8.071, 22.725], [0.495, 8.067, 24.312], [1.782, 8.027, 16.079], [1.655, 9.211, 19.779], [0.498, 1.066, 24.313], [8.411, 9.819, 23.21], [7.848, 4.974, 18.925], [2.432, 6.812, 18.561], [9.522, 1.068, 22.926], [6.611, 4.933, 20.586], [6.993, 8.067, 22.725], [5.427, 8.238, 15.026], [1.794, 9.818, 24.684], [10.434, 0.386, 20.412], [7.044, 6.322, 24.685], [9.191, 7.929, 19.346], [4.611, 0.749, 19.075], [5.26, 0.766, 21.065], [5.808, 6.703, 20.327], [2.464, 4.236, 19.639], [6.277, 7.926, 16.816], [9.568, 4.825, 19.883], [3.159, 6.323, 23.211], [5.745, 1.069, 24.313], [4.602, 9.819, 24.737], [7.04, 2.818, 24.682], [3.145, 4.09, 15.105], [8.915, 1.574, 19.659], [9.853, 6.317, 24.735], [1.743, 4.57, 22.727], [1.986, 1.743, 18.702], [8.409, 2.816, 23.212], [8.41, 6.318, 23.21], [4.6, 2.823, 24.739], [8.543, 9.562, 21.172], [3.569, 2.229, 20.872], [8.274, 8.44, 16.41], [9.52, 4.565, 22.927], [8.386, 3.26, 20.934], [3.16, 2.822, 23.21], [6.992, 1.069, 22.726], [2.627, 5.562, 13.791], [5.745, 4.571, 24.314], [6.443, 0.848, 18.136], [6.99, 4.571, 22.728], [0.486, 6.24, 20.572], [1.743, 1.072, 22.726], [9.521, 8.068, 22.923], [7.325, 8.157, 20.329], [7.657, 2.5, 14.194], [3.179, 6.469, 21.028], [3.832, 2.728, 18.753], [10.408, 2.96, 19.5], [4.271, 8.071, 22.924], [9.852, 9.817, 24.737], [1.892, 0.706, 20.4], [6.978, 1.148, 20.076], [10.383, 8.688, 20.597], [1.455, 0.794, 13.64], [5.659, 3.852, 15.2], [7.759, 2.476, 18.051], [8.278, 6.187, 21.102], [8.627, 10.627, 18.091], [8.007, 4.552, 15.8], [1.061, 5.036, 13.303], [5.768, 1.479, 14.806], [3.423, 10.091, 21.184], [3.588, 2.152, 14.584], [6.166, 6.092, 17.246], [1.262, 3.68, 14.699], [2.98, 7.254, 16.916], [7.02, 4.93, 13.17], [10.231, 7.985, 15.147], [3.543, 5.872, 16.2], [4.229, 8.336, 17.421], [5.316, 2.321, 17.199], [5.773, 9.408, 20.965], [2.062, 5.814, 19.946], [0.955, 3.292, 17.896], [0.284, 4.907, 18.163], [0.075, 2.572, 16.76], [4.064, 8.354, 19.832], [10.2, 2.044, 14.268]]}, "notes_on_the_results": {"known_limit": "Where our DFT code holds a lanthanide's 4f shell in the core, it uses pslibrary's PAW files with an added f projector. That projector was set by agreement with VASP, so a repeat in VASP isn't wholly independent. "}, "run_times": ["melt and quench of 2 cells with the learned potential PET-MAD, 64 runs (168 atoms): 2,203 to 5,305 s each on 4 vCPUs (AMD EPYC, Intel Xeon).", "r²SCAN relaxation in our DFT code, 128 runs (168 atoms): 153 to 782 s each on 16 vCPUs (AMD EPYC, Intel Xeon).", "HSE06 single point in our DFT code, 4 runs (168 atoms): 536 to 917 s each on 16 vCPUs (AMD EPYC)."]}